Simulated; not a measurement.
{"material": "amorphous Al₈₄Y₁₆ oxide", "family": "amorphous high-κ oxides", "design": {"base": "Al", "second": "Y", "second_percent": 16, "third": null, "third_percent": 0, "fourth": null, "fourth_percent": 0, "nitrogen": 0}, "nominal_atomic_percent": {"Al": 33.6, "O": 60.0, "Y": 6.4}, "method": "One cell of this glass, which learned potentials quenched from the melt and DFT then relaxed. One cell's values scatter about the glass's. Springs kept the hot anions from pairing. So fast a quench leaves more disorder than a real glass has, and the composition may really crystallise or unmix. VASP then calculated the cells in r²SCAN+rVV10 at one k-point, without spin. A cell counts as relaxed if no force is over 0.15 eV/Å. A learned potential proposes how the ions follow a strain or a field, and directions in which it slides are pinned. That can leave one cell's modulus a fifth too high. The moduli are Voigt's averages, an upper bound. Neighbours are counted within 1.32 times the cation's usual distance to its three nearest anions, and their means are over the cations. The mean bond length averages each kind of bond's median. The formation energy is from the elements' crystals and molecules, whose runs had their own cutoff and k-meshes, with no correction. The electrons' responses are plain r²SCAN's. The spectrum is of independent electrons on a finer mesh, with the empty bands raised by HSE06's shift. Tauc's line is fitted where α is 30,000 to 200,000 per cm, and no gap is given where it ends well below the cells' lowest transitions. The index is at 633 nm, from ε∞ in a finite field, with that spectrum's dispersion.", "check_against_measurements": {"summary": "Against measurements on dense films and bulk glasses of oxides and oxynitrides, this method's mean error, and its root-mean-square error in a change, were: density 1% low and 5% (45 cases); Young's modulus 18% low and 21% (29 cases); index 1% high and 3% (34 cases); dielectric constant κ 3% low and 37% (76 cases); Tauc gap 13% low and 23% (31 cases, and 1 with no value). Over amorphous materials of all sorts, they were 1% high and 2% for 50 bond lengths, and 1% high and 13% for 53 coordination numbers. No formation energy or thermal conductivity was compared.", "properties": {"density": {"bar": "met", "least_change_taken_as_resolved": "12%"}, "Young's modulus": {"bar": "missed, with an error in a change of 21% (23% among films), against a bar of 11% and 64% for predicting no change", "least_change_taken_as_resolved": "26%"}, "refractive index": {"bar": "missed, with an error in a change of 4.1% among films, against a bar of 3.5% and 19% for predicting no change", "least_change_taken_as_resolved": "7%"}, "dielectric constant κ": {"bar": "missed, with an error in a change of 37% (45% among films), against a bar of 15% and 90% for predicting no change", "least_change_taken_as_resolved": "57%"}, "Tauc gap": {"bar": "missed, with an error in a change of 23%, against a bar of 9% and 39% for predicting no change", "least_change_taken_as_resolved": "26%"}, "mean bond length": {"bar": "missed, with an error in a change of 2.7% among films, against a bar of 2% and 22% for predicting no change", "least_change_taken_as_resolved": "4%"}, "mean coordination number": {"bar": "missed, with an error in a change of 13% (15% among films), against a bar of 10% and 69% for predicting no change", "least_change_taken_as_resolved": "17%"}}}, "atoms_in_the_cell": {"Al": 34, "O": 60, "Y": 6}, "density_g_per_cm3": 3.529, "youngs_modulus_gpa": 159.971, "mean_coordination": 4.75, "mean_bond_length_angstrom": 1.902, "formation_energy_ev_per_atom": -3.334, "static_dielectric_constant": 9.257, "refractive_index": 1.727, "tauc_gap_ev": 5.821, "bulk_modulus_gpa": 132.356, "shear_modulus_gpa": 61.595, "electronic_dielectric_constant": 2.932, "hse06_gap_between_levels_at_gamma_ev": 5.181, "failures": [], "structure_from_the_learned_potential": {"cubic_cell_side_angstrom": 10.436, "positions_angstrom": {"Al": [[6.005, 6.287, 8.783], [9.617, 7.403, 2.526], [1.72, 0.677, 5.916], [3.876, 2.597, 4.749], [10.404, 6.666, 7.173], [0.994, 2.306, 0.493], [1.997, 1.285, 2.885], [2.802, 10.303, 0.073], [5.771, 1.888, 7.234], [4.365, 7.816, 1.768], [2.637, 6.661, 6.246], [1.342, 4.88, 9.203], [3.115, 7.47, 9.346], [9.926, 2.063, 4.515], [8.828, 1.431, 9.538], [8.651, 0.415, 6.575], [8.326, 4.421, 2.884], [5.48, 5.009, 1.385], [2.956, 5.492, 3.432], [4.203, 4.584, 7.995], [1.495, 3.937, 6.044], [9.141, 4.314, 10.279], [0.195, 9.869, 1.032], [4.732, 0.224, 2.528], [3.82, 8.63, 4.678], [8.226, 6.537, 5.177], [6.359, 8.362, 6.492], [9.495, 7.59, 9.68], [0.629, 4.354, 2.814], [0.53, 9.838, 8.124], [7.154, 7.446, 0.764], [3.813, 2.799, 9.864], [3.752, 9.576, 7.532], [1.494, 6.96, 1.207]], "O": [[10.316, 8.095, 8.208], [9.665, 9.587, 2.554], [5.672, 8.334, 0.806], [4.48, 0.421, 0.812], [1.48, 4.693, 4.392], [1.924, 5.367, 1.966], [2.819, 4.008, 9.051], [7.962, 4.841, 4.703], [10.056, 1.169, 0.425], [8.811, 3.132, 9.021], [2.528, 9.722, 5.014], [7.54, 1.86, 7.049], [1.046, 7.572, 2.87], [9.174, 7.716, 4.349], [3.136, 4.972, 6.573], [4.846, 3.495, 0.706], [7.25, 1.073, 10.176], [10.342, 7.892, 0.782], [7.635, 9.463, 6.109], [4.904, 2.91, 8.447], [3.456, 6.873, 4.656], [8.686, 0.911, 4.796], [0.109, 10.244, 6.318], [1.141, 9.758, 9.853], [9.196, 5.879, 9.556], [3.774, 9.228, 9.323], [1.007, 7.147, 5.879], [2.223, 0.081, 7.528], [3.976, 4.133, 3.926], [9.358, 0.321, 8.31], [6.391, 0.618, 2.835], [4.288, 6.101, 9.119], [1.636, 6.485, 9.797], [2.488, 2.365, 5.842], [4.779, 8.998, 6.055], [5.318, 2.719, 5.707], [2.999, 7.785, 7.538], [0.92, 1.05, 4.23], [5.951, 5.103, 7.424], [1.827, 10.42, 1.724], [10.335, 2.976, 5.998], [6.491, 4.365, 2.715], [6.237, 7.896, 8.166], [8.253, 3.663, 1.168], [2.941, 7.94, 0.801], [8.014, 8.435, 10.052], [6.55, 7.092, 5.263], [1.456, 2.764, 2.135], [5.162, 0.329, 7.787], [2.492, 1.675, 10.191], [9.675, 5.563, 2.434], [8.801, 6.168, 6.77], [9.641, 3.251, 3.313], [7.823, 7.516, 2.32], [0.676, 4.987, 7.527], [0.454, 3.893, 10.369], [4.464, 6.154, 2.295], [4.452, 8.994, 3.095], [6.502, 5.893, 0.106], [3.692, 1.362, 3.446]], "Y": [[6.055, 9.762, 9.61], [5.707, 4.961, 4.979], [6.6, 2.257, 1.38], [0.568, 8.933, 4.445], [8.619, 3.898, 7.011], [7.793, 9.594, 3.74]]}}, "structure_relaxed_by_dft": {"cubic_cell_side_angstrom": 10.429, "positions_angstrom": {"Al": [[6.02, 6.272, 8.781], [9.616, 7.41, 2.528], [1.713, 0.683, 5.916], [3.872, 2.598, 4.744], [10.396, 6.657, 7.169], [0.99, 2.303, 0.491], [1.99, 1.284, 2.887], [2.793, 10.297, 0.069], [5.765, 1.878, 7.224], [4.363, 7.817, 1.771], [2.634, 6.65, 6.247], [1.355, 4.873, 9.197], [3.125, 7.462, 9.346], [9.911, 2.069, 4.518], [8.82, 1.426, 9.536], [8.647, 0.411, 6.57], [8.323, 4.425, 2.872], [5.47, 5.009, 1.385], [2.951, 5.491, 3.432], [4.216, 4.575, 7.987], [1.489, 3.936, 6.045], [9.139, 4.308, 10.264], [0.194, 9.858, 1.03], [4.722, 0.23, 2.525], [3.814, 8.628, 4.673], [8.22, 6.531, 5.172], [6.353, 8.35, 6.491], [9.489, 7.585, 9.672], [0.627, 4.353, 2.812], [0.528, 9.827, 8.12], [7.149, 7.454, 0.768], [3.816, 2.788, 9.854], [3.745, 9.559, 7.526], [1.496, 6.953, 1.203]], "O": [[10.307, 8.087, 8.199], [9.66, 9.567, 2.55], [5.668, 8.341, 0.808], [4.468, 0.434, 0.808], [1.48, 4.686, 4.394], [1.921, 5.365, 1.966], [2.829, 4.003, 9.039], [7.958, 4.838, 4.693], [10.043, 1.168, 0.431], [8.813, 3.122, 9.01], [2.53, 9.728, 5.013], [7.533, 1.844, 7.049], [1.055, 7.577, 2.866], [9.172, 7.708, 4.35], [3.155, 4.967, 6.564], [4.844, 3.497, 0.699], [7.24, 1.075, 10.174], [10.336, 7.874, 0.783], [7.633, 9.447, 6.109], [4.907, 2.898, 8.437], [3.444, 6.873, 4.651], [8.674, 0.911, 4.791], [0.1, 10.246, 6.316], [1.133, 9.745, 9.848], [9.185, 5.874, 9.542], [3.769, 9.225, 9.322], [1.006, 7.143, 5.876], [2.213, 0.069, 7.525], [3.973, 4.127, 3.911], [9.347, 0.313, 8.31], [6.385, 0.615, 2.825], [4.3, 6.093, 9.109], [1.642, 6.478, 9.792], [2.485, 2.367, 5.845], [4.773, 8.981, 6.054], [5.317, 2.712, 5.699], [3.004, 7.772, 7.537], [0.916, 1.063, 4.233], [5.976, 5.08, 7.424], [1.825, 10.418, 1.721], [10.317, 2.979, 6.005], [6.487, 4.369, 2.714], [6.228, 7.888, 8.166], [8.25, 3.665, 1.162], [2.943, 7.936, 0.799], [8.017, 8.442, 10.05], [6.543, 7.085, 5.256], [1.449, 2.761, 2.132], [5.154, 0.32, 7.773], [2.479, 1.673, 10.165], [9.676, 5.568, 2.434], [8.794, 6.162, 6.765], [9.633, 3.256, 3.313], [7.82, 7.51, 2.322], [0.7, 4.992, 7.519], [0.456, 3.889, 10.353], [4.46, 6.154, 2.298], [4.444, 8.998, 3.093], [6.495, 5.898, 0.116], [3.682, 1.362, 3.447]], "Y": [[6.053, 9.764, 9.601], [5.703, 4.959, 4.958], [6.592, 2.261, 1.385], [0.566, 8.926, 4.45], [8.57, 3.897, 7.01], [7.782, 9.59, 3.737]]}}, "run_times": ["melt and quench on the learned potential PET-MAD-S 1.6 (with VASP's single points, to correct its pressure), 6 runs (100 atoms): 2,383 to 8,723 s each on 4 vCPUs (AMD EPYC, Intel Xeon).", "r²SCAN+rVV10 relaxation in VASP, 6 runs (100 atoms): 163 to 638 s each on 16 vCPUs (AMD EPYC, Intel Xeon).", "r²SCAN response to a field in VASP, 4 runs (100 atoms): 770 to 1,742 s each on 16 vCPUs (AMD EPYC, Intel Xeon).", "r²SCAN+rVV10 force constants in VASP, 4 runs (100 atoms): 373 to 624 s each on 16 vCPUs (AMD EPYC, Intel Xeon).", "r²SCAN+rVV10 elastic constants in VASP, 6 runs (100 atoms): 603 to 1,161 s each on 16 vCPUs (AMD EPYC, Intel Xeon).", "HSE06 levels in VASP, 4 runs (100 atoms): 166 to 264 s each on 16 vCPUs (AMD EPYC, Intel Xeon).", "r²SCAN optical spectrum in VASP, 4 runs (100 atoms): 353 to 592 s each on 16 vCPUs (AMD EPYC, Intel Xeon)."]}